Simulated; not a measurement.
{"formula": "Ca2Co12As7", "space_group": "P-6", "property": "electric field gradients and quadrupole couplings", "method": {"name": "r²SCAN", "program": "dft", "known_error": "In our tests on 74 crystals, none a known magnet or with a U, 83 quadrupole couplings lay typically 10% from the measured ones, but small ones can be far off, and in four salts with nearly degenerate d orbitals Fe's Mössbauer splittings were mostly 1.6 to 3 times too large."}, "notes": ["The gradients are for atoms at rest. Vzz is the tensor's principal value of largest size. A coupling is the size of eQVzz/h, for the isotope's tabulated quadrupole moment Q (Stone, IAEA, INDC(NDS)-0833, 2021). A site's number counts its element's sites in the structure's order.", "The gradients are those of the magnetic state, whose order, uneven filling of the orbitals or slight distortion can give a site a gradient or an asymmetry that the structure's symmetry forbids. Where it makes a site's atoms differ, the largest is given. An NQR line leaves out the hyperfine field of that order, which would split it.", "The remaining notes are on the crystal's structure and ground state.", "r²SCAN puts the magnetic metals Cr, Fe and Co too low in energy beside many of their compounds, so one that has been made can seem unstable, most of all where that element is among its competing phases.", "r²SCAN can give a metal moments that are too large, or that the real one lacks, and can choose the wrong order."], "caution": "Some of these results are doubtful; see the notes after them.", "structure": {"cell": {"a": 9.273, "c": 3.754}, "sites": [["Ca", "1a", 0, 0, 0], ["Ca", "1d", "1/3", "2/3", 0.5], ["Co", "3j", 0.0915, 0.3871, 0], ["Co", "3j", 0.3899, 0.2123, 0], ["Co", "3k", 0.0476, 0.7605, 0.5], ["Co", "3k", 0.5529, 0.1295, 0.5], ["As", "1e", "2/3", "1/3", 0], ["As", "3j", 0.0797, 0.6315, 0], ["As", "3k", 0.2599, 0.0415, 0.5]], "relaxed_in": "r²SCAN", "starting_structure": "a calculated one from the Alexandria database"}, "values": {"sites": {"Ca1": {"Vzz_1e21_V_per_m2": 0.32, "asymmetry": 0.0, "isotope": "43Ca", "quadrupole_coupling_size_MHz": 0.312, "highest_NQR_line_MHz": 0.067}, "Ca2": {"Vzz_1e21_V_per_m2": -0.02}, "Co1": {"Vzz_1e21_V_per_m2": -2.86, "asymmetry": 0.68, "isotope": "59Co", "quadrupole_coupling_size_MHz": 29.1, "highest_NQR_line_MHz": 5.92}, "Co2": {"Vzz_1e21_V_per_m2": -2.14, "asymmetry": 0.5, "isotope": "59Co", "quadrupole_coupling_size_MHz": 21.7, "highest_NQR_line_MHz": 4.53}, "Co3": {"Vzz_1e21_V_per_m2": -1.46, "asymmetry": 0.07, "isotope": "59Co", "quadrupole_coupling_size_MHz": 14.8, "highest_NQR_line_MHz": 3.17}, "Co4": {"Vzz_1e21_V_per_m2": 3.32, "asymmetry": 0.76, "isotope": "59Co", "quadrupole_coupling_size_MHz": 33.7, "highest_NQR_line_MHz": 6.77}, "As1": {"Vzz_1e21_V_per_m2": 8.71, "asymmetry": 0.0, "Vzz_axis": "along c", "isotope": "75As", "quadrupole_coupling_size_MHz": 65.5, "highest_NQR_line_MHz": 32.8}, "As2": {"Vzz_1e21_V_per_m2": -6.84, "asymmetry": 0.24, "Vzz_axis": "at right angles to c", "isotope": "75As", "quadrupole_coupling_size_MHz": 51.4, "highest_NQR_line_MHz": 26.0}, "As3": {"Vzz_1e21_V_per_m2": 2.09, "asymmetry": 0.17, "Vzz_axis": "at right angles to c (towards a neighbouring Co)", "isotope": "75As", "quadrupole_coupling_size_MHz": 15.7, "highest_NQR_line_MHz": 7.89}}}, "ground_state": {"method": "r²SCAN", "program": "dft", "energy_above_hull_meV_per_atom": 44, "magnetic_order": "ferromagnetic"}, "notes_on_the_results": {"notes": ["By Löwdin's projections, As1's p orbital along the axis of Vzz holds 1.26 electrons, and the two across it 1.26 each on average; As2's p orbital along the axis of Vzz holds 1.32 electrons, and the two across it 1.27 each on average; As3's p orbital along the axis of Vzz holds 1.30 electrons, and the two across it 1.30 each on average. These counts move charge from anions to cations, so they compare only between sites with like neighbours, and to about 0.03 electron. In our tests an imbalance of under 0.2 electron followed the gradient poorly.", "At Ca1, Ca2, Co1, Co2, Co3 and Co4, a coarser mesh of k-points may change the gradient by up to a quarter, or by 0.04 × 10²¹ V/m² where it is small.", "At Ca2 the asymmetry comes out as 0.00, and 43Ca's coupling and highest NQR line as 0.016 and 0.003 MHz. Only Vzz is given as a value, and it shows only that the gradient is near zero, since in a metal so small a one may be mostly the k-mesh's noise."]}, "run_times": {"this_property": ["r²SCAN single point with electric field gradients, 2 runs (21 atoms, spin-polarised): 1.8 min (351 k-points) and 5.2 min (833 k-points) on 16 vCPUs.", "r²SCAN single point (21 atoms, 468 k-points, spin-polarised): 2.8 min on 16 vCPUs (AMD EPYC).", "Together these used 2.6 vCPU-hours."]}}